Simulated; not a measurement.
{"fragment": "CH2CHC", "formula": "C3H3", "face": "Ir(111)", "about": "Part of a network of reactions for the thermal atomic layer deposition of Ir on itself. The slab was cut from the crystal at rev-vdW-DF2's lattice (a = 3.859 Å), and is 11.1 Å thick, with its lowest 67% of atoms held. In rev-vdW-DF2's tests of this slab with Cl, CO and an adatom, a finer k-mesh than the energies' moved an energy of adsorption by up to 0.02 eV (1.0%), a wider cell (where the site was the same) by 0.05 eV (2.3%), and more held layers by 0.06 eV (2.9%), where the percentages are of those energies' mean size.", "method": "Plane-wave PAW DFT. rev-vdW-DF2 made the structures and vibrations, from starts that learned potentials proposed, and r²SCAN+rVV10, optB88-vdW and RPBE are single points on those structures. optB88-vdW is close kin to rev-vdW-DF2, so their agreement shows little, and RPBE has no dispersion, so it binds large fragments too weakly. A star marks what is adsorbed. Each fragment is alone in its cell on a clean face, where a film that grows is crowded and rough. Energies are electronic, with no zero-point energy unless they say so. The slab is Ir96, with its lowest 64 atoms held, in a cell of 1.03 nm² by 30 Å, with a dipole correction. Its k-mesh is 2×2 shifted for structures and 3×3 shifted for energies, which are extrapolated from a Gaussian smearing of 0.2 eV. Each energy had a search for lower electronic states. rev-vdW-DF2's also tested for a magnet, and the other methods have spin only where it found one. Free molecules and solids were relaxed in rev-vdW-DF2 too, in cells and meshes of their own, and each method has one cutoff for them and the slab. Atoms count as bonded within 1.22 times the sum of their covalent radii plus 0.1 Å, and hollows of different stacking aren't told apart. Wavenumbers are with the slab held still, so by the reduced mass the stretch of a bond to one of its atoms is too low, by up to about half where that atom is much the lighter.", "search": "The learned potential PET-MAD relaxed 48 starts, which were made by docking it at random sites. It then tried 32 changes to the lowest. Another learned potential relaxed 96 more starts. DFT relaxed 3 of the proposed structures.", "known_errors": ["Against 9 binding energies of H, O and small molecules on Ru, Rh and Ir, derived from measurements, the mean absolute error was 0.33 eV (29% of the mean size) in rev-vdW-DF2, 0.49 (43%) in r²SCAN+rVV10, 0.33 (29%) in optB88-vdW and 0.29 (25%) in RPBE. In rev-vdW-DF2, all of them were too strong. RPBE's error is mostly that of NH₃ and two alkanes, which it binds too weakly or not at all. In rev-vdW-DF2, 7 differences between them of over 0.2 eV (0.61 on average) were 25% off, and 100% had the right sign. So rev-vdW-DF2 missed our pass mark (0.2 eV and 25%, with differences under 50% off and 85% right in sign). Trends between faces are barely tested. No measured case had a halogen, a precursor or a large ligand, or was on Mo or a compound.", "A random 75 early fragments were searched again, about three times as hard and from another seed. In rev-vdW-DF2 that found a state over 0.1 eV lower (3% of a mean formation energy) in 6 of them, by at most 0.8 eV. The larger ones among them had had about 50 to 65 starts on PET-MAD, where later ones have 112."], "first_starts_that_became_something_else_on_PET-MAD": {"CHCH2C*": 1}, "formation_energy_eV": {"reaction": "3 CH4(g) → CH2CHC* + 4.5 H2(g)", "rev-vdW-DF2": 2.3, "r²SCAN+rVV10": 2.48, "optB88-vdW": 2.41, "RPBE": 3.44, "range": "1.14 eV, 43% of their mean size (0.18 eV without RPBE)", "signs": "agree"}, "in_rev-vdW-DF2": {"bonded": "C to 3 Ir; C to 1 Ir (×2)", "bonds_to_the_slab_Å": {"C1–Ir(s)": [1.99, 2.02, 2.1], "C2–Ir(s)": [2.2], "C4–Ir(s)": [2.16]}, "own_bonds_Å": {"C1–C2": 1.44, "C2–H3": 1.1, "C2–C4": 1.5, "C4–H5": 1.1, "C4–H6": 1.1}, "bader_charge_e": -0.39, "bader_charges_e": {"C1": -0.39, "C2": -0.05, "H3": 0.07, "C4": -0.1, "H5": 0.03, "H6": 0.04}, "work_function_eV": {"clean": 5.75, "with_it": 5.25}, "d_band_centre_of_the_bonded_atoms_when_clean_eV": -2.13, "largest_move_of_a_slab_atom_Å": 0.16, "wavenumbers_cm-1": "180 260 349 423 497 532 596 706 819 945 1024 1068 1143 1286 1387 2954 3019 3028", "poses_and_their_eV_above_it_on_the_structures_mesh": [["C to 3 Ir; C to 1 Ir (×2)", 0.0], ["C to 3 Ir; C to 1 Ir (×2)", 0.05], ["C to 3 Ir", 0.32]], "structure_Å": "C1 0.00 0.00 1.27; C2 0.39 1.11 2.08; H3 -0.31 1.54 2.82; C4 1.86 1.43 2.18; H5 2.03 2.37 2.72; H6 2.44 0.61 2.63; Ir(s) -1.50 -0.75 0.14; Ir(s) 1.32 -0.82 0.03; Ir(s) -0.14 1.69 0.03; Ir(s) 2.60 1.63 0.16"}, "run_times": ["a search for a fragment's poses with the learned potential PET-MAD (102 atoms): 191 s on 16 vCPUs (AMD EPYC).", "relaxations with a learned potential, and not DFT (102 atoms): 9 s on one shared H100.", "rev-vdW-DF2 relaxation of a slab, 4 runs (96 to 102 atoms): 58 to 261 s each on 16 vCPUs (AMD EPYC).", "rev-vdW-DF2 single point on a slab, with a search for lower electronic states, 3 runs (96 to 102 atoms): 37 to 471 s each on 16 vCPUs (AMD EPYC).", "r²SCAN+rVV10 single point on a slab, with a search for lower electronic states, 2 runs (96 to 102 atoms): 236 to 276 s each on 16 vCPUs (AMD EPYC).", "optB88-vdW single point on a slab, with a search for lower electronic states, 2 runs (96 to 102 atoms): 70 to 99 s each on 16 vCPUs (AMD EPYC).", "RPBE single point on a slab, with a search for lower electronic states, 2 runs (96 to 102 atoms): 52 to 63 s each on 16 vCPUs (AMD EPYC).", "rev-vdW-DF2 force constants of an adsorbate by finite differences in the DFT code (102 atoms): 727 s on 16 vCPUs (AMD EPYC)."]}